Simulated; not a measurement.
{"formula": "La3CuGeSe7", "space_group": "P6_3", "property": "electric field gradients and quadrupole couplings", "method": {"name": "r²SCAN+rVV10", "program": "dft", "known_error": "In our tests on 74 crystals, 83 quadrupole couplings of various elements lay typically 10% from the measured ones, and within 25% four times in five, though small ones can be far off."}, "notes": ["The gradients are for atoms at rest. Vzz is the tensor's principal value of largest size. A coupling is the size of eQVzz/h, for the isotope's tabulated quadrupole moment Q (Stone, IAEA, INDC(NDS)-0833, 2021). A site's number counts its element's sites in the structure's order.", "The remaining notes are on the crystal's structure and ground state.", "r²SCAN+rVV10 puts Cu's and Ag's filled d levels too high, so such a compound's gap is typically 0.6 to 1.1 eV too narrow, and can close."], "caution": "Some of these results are doubtful; see the notes after them.", "values": {"sites": {"La": {"Vzz_1e21_V_per_m2": -7.62, "asymmetry": 0.88, "isotope": "139La", "quadrupole_coupling_size_MHz": 38.0, "highest_NQR_line_MHz": 7.45}, "Cu": {"Vzz_1e21_V_per_m2": 6.88, "asymmetry": 0.0, "Vzz_axis": "along c", "isotope": "63Cu", "quadrupole_coupling_size_MHz": 36.6, "highest_NQR_line_MHz": 18.3}, "Ge": {"Vzz_1e21_V_per_m2": -1.63, "asymmetry": 0.0, "isotope": "73Ge", "quadrupole_coupling_size_MHz": 7.74, "highest_NQR_line_MHz": 1.29}, "Se1": {"Vzz_1e21_V_per_m2": 31.3, "asymmetry": 0.0}, "Se2": {"Vzz_1e21_V_per_m2": 7.45, "asymmetry": 0.78}, "Se3": {"Vzz_1e21_V_per_m2": 32.1, "asymmetry": 0.04}}}, "structure": {"cell": {"a": 10.718, "c": 6.154}, "sites": [["La", "6c", 0.1306, 0.3562, 0], ["Cu", "2a", 0, 0, 0.0274], ["Ge", "2b", "1/3", "2/3", 0.4147], ["Se", "2b", "1/3", "2/3", 0.7924], ["Se", "6c", 0.0926, 0.2524, 0.5165], ["Se", "6c", 0.1006, 0.5797, 0.2644]], "relaxed_in": "r²SCAN+rVV10", "starting_structure": "a measured one from the Crystallography Open Database"}, "ground_state": {"method": "r²SCAN+rVV10", "program": "dft", "energy_above_hull_meV_per_atom": 0, "magnetic_order": "none"}, "notes_on_the_results": {"notes": ["By Löwdin's projections, Cu's d orbitals hold 9.77 electrons, and dxy + dx²−y² − (dxz + dyz)/2 − dz² is −0.10, with z along the axis of Vzz. These counts move charge from anions to cations, so they compare only between sites with like neighbours, and to about 0.03 electron. A positive imbalance makes Vzz more positive, but uneven p orbitals, which aren't counted, often outweigh it.", "Where the asymmetry is near 1, Vzz's sign and axis say little."]}, "run_times": {"this_property": ["r²SCAN+rVV10 single point with electric field gradients (24 atoms, 96 k-points): 28 s on 16 vCPUs (AMD EPYC).", "r²SCAN+rVV10 single point (24 atoms, 96 k-points): 42 s on 16 vCPUs (AMD EPYC).", "Together these used 19 vCPU-minutes."]}}